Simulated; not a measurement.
{"formula": "SrAg2SiSe2S2", "space_group": "C2", "property": "band gap under pressure", "method": {"name": "r²SCAN, from cells of slightly less and more volume with the shape and atoms relaxed, at 0 K", "program": "dft", "known_error": "In our tests of r²SCAN on nine mostly stiff crystals without moments, the gap's dE/d ln V was on average 1.0 eV from the measured one and its dE/dP 7 meV per GPa, though a soft crystal's error per GPa can be many times that."}, "notes": ["The remaining notes are on the crystal's structure and ground state.", "r²SCAN puts Cu's and Ag's filled d levels too high, so such a compound's gap is typically 0.6 to 1.1 eV too narrow, and can close."], "structure": {"cell": {"a": 9.735, "b": 7.783, "c": 6.903, "beta": 133.85}, "sites": [["Ag", "2a", 0, 0, 0], ["Ag", "2a", 0, 0.3884, 0], ["Sr", "2b", 0, 0.6792, 0.5], ["Si", "2b", 0, 0.166, 0.5], ["Se", "4c", 0.1918, 0.3345, 0.8758], ["S", "4c", 0.1792, 0.0143, 0.4949]], "relaxed_in": "r²SCAN", "starting_structure": "a calculated one from the Open Quantum Materials Database"}, "values": {"gap_slope_with_pressure_meV_per_GPa": -34.1, "gap_slope_with_log_volume_eV": 1.39, "least_direct_gap_slope_with_log_volume_eV": 2.2, "hydrostatic_bulk_modulus_GPa": 40.8}, "ground_state": {"method": "r²SCAN", "program": "dft", "energy_above_hull_meV_per_atom": 22, "band_gap_eV": 0.89, "magnetic_order": "none"}, "notes_on_the_results": {"notes": ["With 2% less and more volume (steps of 0.02 in ln V), and the shape and atoms relaxed, the pressure changes by +0.86 and −0.77 GPa, which is a bulk modulus of 40.8 GPa. Each 1% of volume changes a by 0.35%, b by 0.42% and c by 0.03%, and the angles too.", "The r²SCAN gap changes by −27 meV when squeezed and by +28 meV when stretched, so dE/d ln V is 1.39 eV and dE/dP is −34.1 meV per GPa.", "The least direct gap changes by −43 meV when squeezed and by +45 meV when stretched, so its dE/d ln V is 2.20 eV and its dE/dP is −54.0 meV per GPa."]}, "run_times": {"this_property": ["r²SCAN relaxation in a fixed cell, 7 runs (8 atoms, 192 k-points): from 15 s (3 steps) to 22 s (5 steps) on 16 vCPUs (AMD EPYC), summing to 2.1 min.", "r²SCAN single point with band energies, 3 runs (8 atoms, 5×5×5 k-mesh): from 17 s to 23 s (both of those: bands at 59 k-points) on 4 vCPUs, summing to 59 s.", "Together these used 37 vCPU-minutes."]}}